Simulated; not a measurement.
{"formula": "FeNi3", "space_group": "R-3m", "property": "plasma frequency and Fermi velocity", "method": {"name": "r²SCAN", "program": "The DFT code and BoltzTraP2 26.3.1", "known_error": "In our tests on 28 metals, its plasma frequencies missed the measured ones by 13% in the median and were mostly too high, most of all in the magnets Fe and FeSn, at 1.7 and 2.6 times the measured."}, "notes": ["BoltzTraP2 interpolated the bands from 515 irreducible k-points. The sums over the Fermi surface are at 300 K, without spin–orbit coupling. The plasma frequency is Drude's, unscreened. All electrons are taken to have one mean free path λ, which isn't calculated. Correlations that make electrons heavier are left out.", "These are the figures of the magnetic order that is given, and can change much with that order.", "The remaining notes are on the crystal's structure and ground state.", "r²SCAN puts the magnetic metals Cr, Fe and Co too low in energy beside many of their compounds, so one that has been made can seem unstable, most of all where that element is among its competing phases.", "r²SCAN can give a metal moments that are too large, or that the real one lacks, and can choose the wrong order."], "structure": {"cell": {"a": 2.481, "c": 24.416}, "sites": [["Fe", "3a", 0, 0, 0], ["Ni", "3b", 0, 0, 0.5], ["Ni", "6c", 0, 0, 0.2495]], "relaxed_in": "r²SCAN", "starting_structure": "a calculated one from the Materials Project"}, "values": {"plasma_frequency_eV": 6.77, "rms_fermi_velocity_1e5_m_per_s": 4.79, "resistivity_times_mean_free_path_1e-16_ohm_m2": 6.38, "lowest_plasma_frequency_eV": 5.72, "highest_plasma_frequency_eV": 7.24, "resistivity_times_mean_free_path_along_best_axis_1e-16_ohm_m2": 5.21, "resistivity_times_mean_free_path_along_worst_axis_1e-16_ohm_m2": 11.5, "spin_polarisation_of_current_percent": 44}, "ground_state": {"method": "r²SCAN", "program": "dft", "energy_above_hull_meV_per_atom": 122, "magnetic_order": "ferromagnetic"}, "notes_on_the_results": {"notes": ["The plasma frequency is 7.24 eV in the ab plane and 5.72 along c, with a root mean square of 6.77.", "The resistivity times λ is 5.21 × 10⁻¹⁶ Ω m² in the ab plane and 11.5 along c, with a harmonic mean of 6.38.", "The mean plasma frequency is 5.74 eV for the majority spin and 3.59 eV for the minority spin, which add in squares. In these sums the two spins have 0.14 and 0.69 states per eV and atom, with root-mean-square velocities of 9.81 and 2.78 × 10⁵ m/s. With one relaxation time, the current's spin polarisation is 44%, in favour of the majority spin.", "The remaining notes are on the crystal's structure and ground state.", "The crystal lies 122 meV per atom above another structure of this formula, a measured one (COD 9013941) in space group Pm-3m."]}, "run_times": {"this_property": ["r²SCAN single point with band energies, 3 runs (4 atoms, 5,488 k-points, spin-polarised): from 15 s (bands at 198 k-points) to 17 s (bands at 320 k-points) on 16 vCPUs (AMD EPYC), summing to 47 s.", "BoltzTraP2, band interpolation and Boltzmann transport, 2 runs (4 atoms, 13 bands): 28 s (515 irreducible k-points) and 32 s (198 irreducible k-points) on 4 vCPUs (AMD EPYC).", "Together these used 17 vCPU-minutes."]}}